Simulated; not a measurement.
{"formula": "HgIn3F3", "space_group": "P2_1/m", "property": "Bader charges", "method": {"name": "r²SCAN+rVV10, with Bader's analysis of the density", "program": "our DFT code", "known_error": "In our tests on over 100 crystals, our DFT code's and VASP's mean charges of an element differed by 0.01 e in the median, and by about 0.3 e at most, in perchlorates, where our DFT code's match a calculation with all the electrons."}, "notes": ["Sites are numbered by element in the order of the structure's list, and are given only where an element's atoms differ by 0.05 e or more.", "A Bader charge is not an oxidation state: in a salt it's usually smaller, and in an alloy it also counts how the atoms share the space.", "Our own script averages the atoms' charges, and gives any maximum of the density on a bond between two like atoms of a non-metal or metalloid to those atoms.", "Electrons between the atoms, as in an electride, count as an atom's unless the density has a maximum there.", "The values leave out spin–orbit coupling."], "caution": "The crystal's structure or ground state is in some doubt; see the notes after the results.", "structure": {"cell": {"a": 8.663, "b": 3.839, "c": 9.909, "beta": 117.95}, "sites": [["Hg", "2e", 0.0154, 0.25, 0.2934], ["In", "2e", 0.2168, 0.25, 0.6377], ["In", "2e", 0.3611, 0.25, 0.3071], ["In", "2e", 0.7003, 0.25, 0.9929], ["F", "2e", 0.3876, 0.25, 0.9069], ["F", "2e", 0.4815, 0.25, 0.5789], ["F", "2e", 0.6173, 0.25, 0.2969]], "relaxed_in": "r²SCAN+rVV10", "starting_structure": "a calculated one from the Alexandria database"}, "values": {"mean_charges_e": {"Hg": -0.36, "In": 0.94, "F": -0.82}, "charges_of_unlike_sites_e": {"In1": 1.04, "In2": 0.99, "In3": 0.77}, "mean_basin_volumes_Å3": {"Hg": 34.6, "In": 24.0, "F": 12.9}}, "ground_state": {"method": "r²SCAN+rVV10", "program": "our DFT code", "energy_above_hull_meV_per_atom": 87, "magnetic_order": "none"}, "notes_on_the_results": {"notes": ["The remaining notes are on the crystal's structure and ground state.", "The crystal's relaxation moved far from the starting structure."]}, "run_times": {"this_property": ["Our DFT code, r²SCAN+rVV10 single point with Bader charges (14 atoms, 300 k-points): 24 s on 16 vCPUs (Intel Xeon)."]}}